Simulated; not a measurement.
{"formula": "AlC4N2H4Br3", "space_group": "C2/c", "property": "refractive index and optical absorption", "method": {"name": "r²SCAN+rVV10 by independent particles, moved to HSE06's gap, without excitons, local fields, phonons or spin–orbit coupling", "program": "dft", "known_error": "In our tests on 54 crystals with direct gaps over 1.2 eV, it missed the refractive index measured below the gap by 3% on average, while Abbe numbers were about a quarter too high, and absorption near the edge was often only half the measured."}, "notes": ["Local fields would lower the index and the absorption most for light polarised perpendicular to its chains.", "The onsets share the error of HSE06's gap. In our tests on 150 semiconductors to which it gave 1 to 4 eV, HSE06 missed the measured gap by 0.3 eV on average, and was up to about 1 eV too narrow in ionic ones.", "Coordinates of k are in the reciprocal axes of the conventional cell.", "The remaining notes are on the crystal's structure and ground state.", "The gap in r²SCAN+rVV10 is typically 20 to 30% too narrow, by our tests."], "structure": {"cell": {"a": 11.09, "b": 6.696, "c": 11.673, "beta": 103.91}, "sites": [["Al", "4e", 0, 0.2142, 0.25], ["C", "8f", 0.1691, 0.0998, 0.4857], ["C", "8f", 0.2361, 0.384, 0.4131], ["N", "8f", 0.1548, 0.2331, 0.3981], ["H", "8f", 0.1051, 0.0245, 0.9746], ["H", "8f", 0.2258, 0.4943, 0.3438], ["Br", "4e", 0, 0.8666, 0.25], ["Br", "8f", 0.1141, 0.3655, 0.1291]], "relaxed_in": "r²SCAN+rVV10", "starting_structure": "a measured one from the Crystallography Open Database"}, "values": {"refractive_index_at_long_wavelengths": 1.82, "electronic_permittivity": 3.32, "refractive_index_at_589_nm": 1.87, "refractive_index_at_589_nm_by_polarisation": {"at 34° from c": 1.84, "along b": 1.87, "at 47° from a": 1.91}, "birefringence_at_long_wavelengths": 0.064, "birefringence_at_589_nm": 0.071, "abbe_number": 20, "onset_of_direct_absorption_at_1_per_μm_eV": 3.63, "onset_above_band_gap_eV": 0.02, "onset_of_direct_absorption_at_10_per_μm_eV": 3.81, "direct_absorption_at_589_nm_per_μm": 0, "efficiency_of_an_ideal_solar_cell_0.5_μm_thick_by_direct_absorption_percent": 0.8}, "ground_state": {"method": "r²SCAN+rVV10", "program": "dft", "energy_above_hull_meV_per_atom": 199, "magnetic_order": "none"}, "notes_on_the_results": {"notes": ["Every transition is moved up by 0.88 eV, which makes the least direct gap 3.63 eV, as in HSE06. That is also its band gap, to within 0.02 eV.", "The transition across r²SCAN+rVV10's least direct gap, at the zone-boundary point k = (0.5, 0.5, −0.5), is weak: its Kane energy 2|p|²/m is 0.16 eV, as a mean over polarisations. The first transition at that point whose mean Kane energy is 1 eV or more lies 2.30 eV higher.", "The polarisations' onsets lie close together: their spread, from where one reaches 1 per μm to where all do, is 0.03 eV.", "Up to 11 eV, the mean ε₂, smoothed, has 7 peaks, of which the lowest in energy and the most prominent are 1.6 at 4.0 eV, 2.3 at 5.8 eV, 2.5 at 7.5 eV and 4.7 at 8.8 eV."]}, "run_times": {"this_property": ["HSE06 single point with band energies (28 atoms, 24 k-points, bands at 3 k-points): 26 s on 16 vCPUs (AMD EPYC).", "r²SCAN+rVV10 single point with independent-particle optics, 2 runs (28 atoms, 42 k-points): 15 s (1 k-point for the optics, 46 empty bands) and 4.0 min (88 empty bands) on 16 vCPUs (AMD EPYC).", "Together these used 75 vCPU-minutes."]}}